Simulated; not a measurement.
{"formula": "Na2LiCaCl5", "space_group": "Cmc2_1", "property": "spin–orbit splittings at the band edges", "method": {"name": "r²SCAN with spin–orbit coupling", "program": "dft", "known_error": "In our tests on 11 semiconductors with no atom heavier than tellurium, r²SCAN's split-off energies were typically 5% under the measured ones (in Carrier and Wei, arXiv:cond-mat/0403409), while its gaps are usually too narrow, and its spin splittings have had only one test against measurement (Sakano et al., arXiv:1205.3005)."}, "notes": ["The bands, and so the gap, were made self-consistent with spin–orbit coupling, with no atom moved.", "The remaining notes are on the crystal's structure and ground state.", "The gap of a halide in r²SCAN+rVV10 is typically 25 to 35% too narrow, by our tests."], "caution": "The crystal's structure or ground state is in some doubt; see the notes after the results.", "values": {"r²SCAN_gap_without_the_coupling_eV": 5.83, "r²SCAN_gap_with_the_coupling_eV": 5.82, "valence_top_at": "Γ", "conduction_bottom_at": "Γ", "valence_spin_splitting_meV": 0, "valence_spin_splitting_coefficient_α_eV_Å": "under 0.05", "conduction_spin_splitting_meV": 0, "conduction_spin_splitting_coefficient_α_eV_Å": "under 0.05"}, "structure": {"cell": {"a": 3.946, "b": 16.55, "c": 12.736}, "sites": [["Na", "4a", 0, 0.0816, 0], ["Na", "4a", 0, 0.1242, 0.3297], ["Li", "4a", 0, 0.4468, 0.2268], ["Ca", "4a", 0, 0.2154, 0.6221], ["Cl", "4a", 0, 0.0534, 0.6284], ["Cl", "4a", 0, 0.2993, 0.267], ["Cl", "4a", 0, 0.2761, 0.9755], ["Cl", "4a", 0, 0.3746, 0.6542], ["Cl", "4a", 0, 0.4958, 0.8897]], "relaxed_in": "r²SCAN+rVV10", "starting_structure": "a calculated one from the Alexandria database"}, "ground_state": {"method": "r²SCAN+rVV10", "program": "dft", "energy_above_hull_meV_per_atom": 49, "magnetic_order": "none"}, "notes_on_the_results": {"notes": ["Without the coupling, neither edge is a threefold level that lies clear of the other bands, so no split-off energy is given.", "Spins at the valence edge: the band's two branches lie within 1 meV of each other. Near Γ they have no splitting that is linear in k, or one with a coefficient under 0.05 eV Å. The fit gives about 0.033, which is too small to be resolved here.", "Spins at the conduction edge: the band's two branches lie within 1 meV of each other. Near Γ they have no splitting that is linear in k, or one with a coefficient under 0.05 eV Å.", "The remaining notes are on the crystal's structure and ground state.", "The crystal's relaxation moved far from the starting structure."]}, "run_times": {"this_property": ["r²SCAN single point, 2 runs (18 atoms): 18 s (24 k-points) and 37 s (120 k-points) on 4 vCPUs (Intel Xeon).", "r²SCAN single point with band energies (18 atoms, 24 k-points, bands at 48 k-points): 40 s on 16 vCPUs (Intel Xeon).", "r²SCAN single point with band energies (18 atoms, 24 k-points, bands at 4 k-points): 18 s on 4 vCPUs (Intel Xeon).", "r²SCAN+SOC single point with band energies (18 atoms, 24 k-points, with a search for the band edges over many further k-points): 78 s on 16 vCPUs (Intel Xeon).", "Together these used 36 vCPU-minutes."]}}